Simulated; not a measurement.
{"material": "Cmcm Pd₃S(111) on P6₃/mmc Ti₂GaN(0001)", "family": "joints between two conductors", "design": {"substrate": "Ti2GaN", "film": "Pd3S", "fit": 1}, "method": "One abrupt interface between two stoichiometric slabs in vacuum, at 0 K, with the film strained to the substrate. Indices are on the axes of each space group's standard setting. Each crystal was relaxed beforehand in r²SCAN+rVV10 in VASP. The learned potential PET-MAD ranked its faces and endings, and with D3 chose the arrangement, and but for magnetic metals and some other magnets set the film's thinning and inner displacements and each slab's far face, which DFT holds as they are. r²SCAN+rVV10 in our DFT code (PAW, 480 eV, dipole correction) relaxed up to 6 Å on each side of the interface, and the same atoms of each slab alone, for up to three pairs of endings. The values are those of the pair with the highest work of separation less the cost of its two cuts, which is the potential's less what the bare slabs gain in DFT.", "check_against_measurements": {"summary": "The works were compared with published values for 30 pairs. The 6 pairs of solid elements, whose values rest on estimated surface energies, were 0.27 J/m² off (root mean square), but the 24 of a metal on a carbide, nitride or boride, mostly measured as liquid drops and then raised by 28% (the median by which the solid metals' calculated surface energies exceed their liquids' measured surface tensions), were 1.3 J/m² too high on average, and their differences hardly beat predicting none (1.15 against 1.26 J/m²). The work functions of 41 faces, nearly all of elements, were 0.31 eV off, and 0.11 eV too low on average. Works between other compounds, and the distance, are unchecked. About a fifth of the library was added after this comparison: most of its magnets, ordered alloys and semimetals, every crystal of over 24 atoms, and those with Pr, Nd or a noble gas.", "properties": {"work of separation": {"bar": "missed, with an error in a change of 1.18 J/m², against a bar of 0.45 and 1.44 for predicting no change", "least_change_taken_as_resolved": "1.45 J/m²"}, "contact potential": {"bar": "missed, with an error in a change of 0.41 eV, against a bar of 0.30 and 0.82 for predicting no change", "least_change_taken_as_resolved": "0.45 eV"}}}, "warnings": ["Nothing tests how far the two crystals would react in time, or whether this interface could be grown. Other faces, endings or oxygen contents can give very different values."], "caution": "Some of these results are doubtful; see the notes after them.", "substrate": {"formula": "Ti2GaN", "space_group": "P6_3/mmc", "lattice_lengths_A": [2.993, 2.993, 13.243], "face": "(0001)", "cells_in_the_ending": 1, "outer_planes_before_relaxing": "Ti, N at 1.2 Å, Ti at 2.3 Å", "on_the_relaxed_bare_face": "each element's outermost atom lies at a depth of 0.0 Å for Ti, 1.1 Å for N and 4.4 Å for Ga", "bare_work_function_eV": 4.87}, "film": {"formula": "Pd3S", "space_group": "Cmcm", "lattice_lengths_A": [7.367, 5.358, 6.299], "face": "(111)", "cells_in_the_ending": 1, "outer_planes_before_relaxing": "Pd, Pd at 0.4 Å, Pd at 0.7 Å, Pd at 1.4 Å", "on_the_relaxed_bare_face": "each element's outermost atom lies at a depth of 0.0 Å for Pd and 1.5 Å for S", "note": "The lattice lengths are the unstrained crystal's, and the bare levels the strained film's.", "bare_work_function_eV": 4.67}, "fit": "2 cells of Pd₃S(111) on 9 of Ti₂GaN(0001), with [11-2] along [5-4-10], in 69.8 Å² and 136 atoms; the film is strained by +1.9% and −1.6% in the plane and +0.1% along its normal", "values": {"work_of_separation_J_per_m2": 4.7, "shortest_distance_across_A": 2.47, "contact_potential_eV": -0.19}, "standard_errors": {}, "definitions": {"work_of_separation_J_per_m2": "The energy to part the interface into two relaxed slabs, with the film still strained.", "shortest_distance_across_A": "The shortest distance between an atom of the substrate and one of the film.", "contact_potential_eV": "The film's work function less the substrate's, on the bare faces that join."}, "search": ["the learned potential PET-MAD, with D3's dispersion, relaxed 64 placings of 4 pairs of endings, and has a work of separation of 5.12 J/m² for this one", "Ti₂GaN ends, before relaxing and in one cell of its face, in Ti, N at 1.2 Å, Ti at 2.3 Å", "Pd₃S ends, before relaxing and in one cell of its face, in Pd, Pd at 0.4 Å, Pd at 0.7 Å, Pd at 1.4 Å"], "other_endings": ["in the same DFT with Pd₃S ending in Pd, PdS at 0.6 Å, S at 1.0 Å, Pd at 1.5 Å, which ranks 0.37 J/m² behind: contact potential +0.16 eV and work of separation 4.33 J/m², with a bare work function of 5.02 eV for Pd₃S and S–Ti nearest across (its joined cell's furthest atom, of Pd, moved 1.69 Å; less sure, for a rearranged joined cell and the start of a reaction or of mixing)", "in the same DFT with Ti₂GaN ending in Ga, Ti at 2.2 Å, which ranks 0.63 J/m² behind: contact potential +0.46 eV and work of separation 4.07 J/m², with a bare work function of 4.21 eV for Ti₂GaN and Pd–Ga nearest across (its joined cell's furthest atom, of Pd, moved 1.93 Å; less sure, for a rearranged joined cell and the start of a reaction or of mixing)"], "bonding": "shortest distance across 2.47 Å (Pd–Ti, the film's atom first); contacts within 1.17 times their covalent radii and 0.7 Å of both atoms' shortest: Pd–Ti 34.4 per nm² at 2.47–3.13 Å", "structure": {"cell_A": [[-1.497, 7.776, 0.0], [-8.979, 0.0, 0.0], [0.0, 0.0, 40.32]], "symbols": "Ga Ti N Ti Ga Ti N Ti Ga Ti N Ti Ga Ti N Ti Ga Ti N Ti Ga Ti N Ti Ga Ti N Ti Ga Ti N Ti Ga Ti N Ti Ga Ti N Ti Ga Ti N Ti Ga Ti N Ti Ga Ti N Ti Ga Ti N Ti Ga Ti N Ti Ga Ti N Ti Ga Ti N Ti Ga Ti N Ti Pd S Pd S Pd Pd Pd Pd Pd S Pd S Pd Pd Pd Pd Pd S Pd S Pd Pd Pd Pd Pd S Pd S Pd Pd Pd Pd Pd S Pd S Pd Pd Pd Pd Pd S Pd S Pd Pd Pd Pd Pd S Pd S Pd Pd Pd Pd Pd S Pd S Pd Pd Pd Pd", "substrate_atoms": 72, "positions_from_the_learned_potential_A": [[-5.99, 1.73, 7.26], [-4.49, 0.86, 9.42], [-5.99, 0.0, 10.57], [-5.99, 1.73, 11.73], [-4.49, 0.86, 13.86], [-5.99, 1.74, 16.02], [-5.99, 0.02, 17.15], [-4.49, 0.83, 18.32], [-7.49, 4.32, 7.26], [-5.99, 3.46, 9.42], [-7.49, 2.59, 10.57], [-7.49, 4.32, 11.73], [-5.99, 3.46, 13.86], [-7.48, 4.31, 16.0], [-7.49, 2.6, 17.17], [-5.98, 3.45, 18.33], [-8.98, 6.91, 7.26], [-7.49, 6.05, 9.42], [-8.98, 5.19, 10.57], [-8.98, 6.91, 11.73], [-7.48, 6.05, 13.86], [-8.98, 6.93, 15.99], [-8.99, 5.19, 17.13], [-7.47, 6.05, 18.22], [-3.0, 1.73, 7.26], [-1.5, 0.86, 9.42], [-3.0, 0.0, 10.57], [-3.0, 1.73, 11.73], [-1.5, 0.86, 13.86], [-3.01, 1.73, 16.01], [-4.5, 7.76, 17.12], [-1.51, 0.85, 18.23], [-4.49, 4.32, 7.26], [-3.0, 3.46, 9.42], [-4.49, 2.59, 10.57], [-4.49, 4.32, 11.73], [-2.99, 3.46, 13.86], [-4.48, 4.3, 16.02], [-4.49, 2.59, 17.19], [-2.95, 3.44, 18.36], [-5.99, 6.91, 7.26], [-4.49, 6.05, 9.42], [-5.99, 5.19, 10.57], [-5.99, 6.91, 11.73], [-4.49, 6.05, 13.86], [-5.98, 6.91, 15.98], [-5.98, 5.17, 17.13], [-4.49, 6.04, 18.29], [-8.98, 1.73, 7.26], [-7.49, 0.86, 9.42], [-0.0, 0.0, 10.57], [-8.98, 1.73, 11.73], [-7.48, 0.86, 13.86], [-8.98, 1.74, 16.0], [-8.98, 0.01, 17.14], [-7.5, 0.89, 18.32], [-1.5, 4.32, 7.26], [-8.98, 3.46, 9.42], [-1.5, 2.59, 10.57], [-1.5, 4.32, 11.73], [-8.98, 3.46, 13.86], [-1.5, 4.32, 16.0], [-1.5, 2.6, 17.12], [-9.0, 3.48, 18.32], [-3.0, 6.91, 7.26], [-1.5, 6.05, 9.42], [-3.0, 5.19, 10.57], [-3.0, 6.91, 11.73], [-1.5, 6.05, 13.86], [-3.0, 6.9, 15.99], [-2.99, 5.16, 17.16], [-1.49, 6.06, 18.27], [-5.43, 5.79, 33.06], [-3.3, 6.92, 33.02], [-1.0, 1.3, 32.75], [-4.79, 3.49, 32.7], [-2.56, 3.55, 32.06], [-3.31, 0.21, 31.46], [-2.56, 6.27, 30.91], [-4.78, 4.46, 30.6], [-1.14, 1.13, 29.98], [-3.44, 1.43, 29.45], [-2.56, 3.52, 29.2], [-1.63, 5.61, 28.95], [-3.92, 5.97, 28.43], [-4.8, 2.57, 27.77], [-2.5, 0.87, 27.42], [-1.7, 6.95, 27.07], [-2.59, 3.53, 26.38], [-4.9, 3.92, 25.84], [-3.96, 6.01, 25.64], [-1.53, 0.32, 25.42], [-3.83, 0.7, 24.87], [-1.75, 5.05, 24.25], [-3.98, 3.38, 23.79], [-1.66, 1.76, 23.53], [-4.04, 6.06, 22.78], [-1.78, 6.21, 22.28], [-3.8, 0.88, 21.97], [-2.83, 2.92, 21.79], [-5.94, 1.66, 20.37], [-3.19, 7.07, 20.34], [-6.04, 6.66, 20.26], [-4.49, 4.26, 20.43], [-9.92, 5.79, 33.06], [-7.79, 6.92, 33.02], [-5.49, 1.3, 32.75], [-9.28, 3.49, 32.7], [-7.05, 3.55, 32.06], [-7.8, 0.21, 31.46], [-7.05, 6.27, 30.91], [-9.27, 4.46, 30.6], [-5.63, 1.13, 29.98], [-7.92, 1.43, 29.45], [-7.05, 3.52, 29.2], [-6.12, 5.61, 28.95], [-8.4, 5.97, 28.43], [-9.29, 2.57, 27.77], [-6.99, 0.87, 27.42], [-6.19, 6.95, 27.07], [-7.08, 3.53, 26.38], [-9.38, 3.92, 25.84], [-8.45, 6.01, 25.64], [-6.02, 0.32, 25.42], [-8.3, 0.7, 24.89], [-6.24, 5.05, 24.26], [-8.45, 3.34, 23.86], [-6.1, 1.62, 23.46], [-8.47, 5.99, 22.76], [-6.25, 6.6, 22.58], [-8.54, 0.61, 22.11], [-7.49, 2.61, 21.95], [-1.02, 2.05, 20.34], [-8.85, 6.91, 20.22], [-1.55, 4.7, 20.44], [-7.59, 4.34, 20.38]], "relaxed_positions_A": [[-5.99, 1.73, 7.26], [-4.49, 0.86, 9.42], [-5.99, 0.0, 10.57], [-5.99, 1.73, 11.73], [-4.49, 0.86, 13.86], [-5.97, 1.74, 16.03], [-5.98, 0.03, 17.16], [-4.49, 0.83, 18.36], [-7.49, 4.32, 7.26], [-5.99, 3.46, 9.42], [-7.49, 2.59, 10.57], [-7.49, 4.32, 11.73], [-5.99, 3.46, 13.86], [-7.47, 4.31, 16.0], [-7.48, 2.61, 17.18], [-5.97, 3.48, 18.33], [-8.98, 6.91, 7.26], [-7.49, 6.05, 9.42], [-8.98, 5.19, 10.57], [-8.98, 6.91, 11.73], [-7.48, 6.05, 13.86], [-8.97, 6.93, 16.0], [-8.98, 5.2, 17.14], [-7.47, 6.06, 18.25], [-3.0, 1.73, 7.26], [-1.5, 0.86, 9.42], [-3.0, 0.0, 10.57], [-3.0, 1.73, 11.73], [-1.5, 0.86, 13.86], [-3.0, 1.74, 16.02], [-4.49, 7.78, 17.14], [-1.5, 0.86, 18.27], [-4.49, 4.32, 7.26], [-3.0, 3.46, 9.42], [-4.49, 2.59, 10.57], [-4.49, 4.32, 11.73], [-2.99, 3.46, 13.86], [-4.47, 4.31, 16.03], [-4.47, 2.59, 17.21], [-2.96, 3.46, 18.37], [-5.99, 6.91, 7.26], [-4.49, 6.05, 9.42], [-5.99, 5.19, 10.57], [-5.99, 6.91, 11.73], [-4.49, 6.05, 13.86], [-5.98, 6.92, 16.0], [-5.97, 5.18, 17.13], [-4.48, 6.06, 18.29], [-8.98, 1.73, 7.26], [-7.49, 0.86, 9.42], [-0.0, 0.0, 10.57], [-8.98, 1.73, 11.73], [-7.48, 0.86, 13.86], [-8.96, 1.74, 16.01], [-8.98, 0.02, 17.15], [-7.49, 0.89, 18.34], [-1.5, 4.32, 7.26], [-8.98, 3.46, 9.42], [-1.5, 2.59, 10.57], [-1.5, 4.32, 11.73], [-8.98, 3.46, 13.86], [-1.49, 4.32, 16.01], [-1.49, 2.61, 17.14], [-8.99, 3.49, 18.31], [-3.0, 6.91, 7.26], [-1.5, 6.05, 9.42], [-3.0, 5.19, 10.57], [-3.0, 6.91, 11.73], [-1.5, 6.05, 13.86], [-2.98, 6.91, 16.0], [-2.98, 5.17, 17.17], [-1.49, 6.08, 18.3], [-5.51, 5.76, 33.12], [-3.38, 6.88, 33.08], [-1.07, 1.27, 32.81], [-4.87, 3.46, 32.76], [-2.64, 3.52, 32.13], [-3.39, 0.18, 31.52], [-2.64, 6.24, 30.98], [-4.86, 4.43, 30.66], [-1.22, 1.1, 30.04], [-3.51, 1.39, 29.52], [-2.63, 3.49, 29.26], [-1.7, 5.57, 29.02], [-3.99, 5.94, 28.49], [-4.87, 2.53, 27.84], [-2.57, 0.84, 27.49], [-1.78, 6.92, 27.13], [-2.67, 3.5, 26.45], [-4.97, 3.89, 25.91], [-4.03, 5.97, 25.7], [-1.6, 0.28, 25.48], [-3.88, 0.73, 24.99], [-1.83, 5.0, 24.3], [-4.03, 3.34, 23.84], [-1.72, 1.69, 23.52], [-4.11, 6.01, 22.83], [-1.85, 6.2, 22.35], [-3.96, 0.76, 22.12], [-2.95, 2.8, 21.82], [-5.97, 1.75, 20.35], [-3.16, 7.07, 20.35], [-6.03, 6.64, 20.26], [-4.45, 4.29, 20.45], [-10.0, 5.76, 33.12], [-7.87, 6.88, 33.08], [-5.56, 1.27, 32.81], [-9.36, 3.46, 32.76], [-7.12, 3.52, 32.13], [-7.88, 0.18, 31.52], [-7.13, 6.24, 30.98], [-9.35, 4.43, 30.66], [-5.71, 1.1, 30.04], [-8.0, 1.39, 29.52], [-7.12, 3.49, 29.26], [-6.19, 5.57, 29.02], [-8.48, 5.94, 28.49], [-9.36, 2.53, 27.84], [-7.06, 0.84, 27.49], [-6.27, 6.92, 27.13], [-7.16, 3.5, 26.45], [-9.46, 3.89, 25.91], [-8.52, 5.97, 25.7], [-6.09, 0.28, 25.48], [-8.37, 0.69, 24.97], [-6.32, 5.01, 24.33], [-8.54, 3.31, 23.92], [-6.16, 1.63, 23.55], [-8.56, 5.95, 22.82], [-6.34, 6.47, 22.57], [-8.55, 0.58, 22.19], [-7.53, 2.6, 22.03], [-1.0, 2.06, 20.37], [-8.82, 6.93, 20.26], [-1.53, 4.71, 20.43], [-7.57, 4.25, 20.37]], "largest_force_eV_per_A": 0.033}, "notes_on_the_results": {"warnings": ["The joined cell has rearranged, moving an atom of Pd in Pd₃S by 1.9 Å, and another search could end elsewhere.", "The crystals have begun to react or mix, and the values include that. These atoms have lost at least half of their shortest bonds to their own crystal, and are bonded to the other: 2 Pd of Pd₃S (from S to Ti)."]}, "run_times": ["structure search with the learned potential PET-MAD and D3 (136 atoms): 379 s on 16 vCPUs (AMD EPYC).", "r²SCAN+rVV10 relaxation of a slab in our DFT code, 7 runs (64 to 136 atoms): 22 to 1,845 s each on 16 vCPUs (AMD EPYC, Intel Xeon).", "r²SCAN+rVV10 single point of a slab in our DFT code, 7 runs (64 to 136 atoms): 31 to 1,048 s each on 16 vCPUs (AMD EPYC, Intel Xeon)."]}